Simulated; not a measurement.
{"material": "amorphous SiO₂/largely crystalline HfO₂ with an oxide layer of 75% Na and 25% Dy", "family": "dipole layers between amorphous silica and largely crystalline hafnia", "design": {"dopant": "Na", "codopant": "Dy", "share": 25}, "added_cations_1e14_per_cm2": {"Dy": 1.81, "Na": 5.44}, "method": "Learned potentials made this structure. NEP89 quenched the two films, and PET-MAD relaxed them, and then, with every mass set to 25 u, melted the middle of the stack at 5000 K, held it at 3200 K for 4.5 ps, cooled it to 1400 K in 9 ps and then to 100 K, and relaxed it. r²SCAN in our DFT code at 500 eV (PAW, Γ point, dipole correction) then relaxed it for up to 12 steps, towards 0.12 eV/Å. Atoms tagged 0 stayed where the potentials put them, and those tagged 2 moved as one body. The undoped stacks' and crystalline oxides' values were calculated beforehand in our DFT code, with the same PAW files. A threshold shift is the vacuum step of a blank, which is the same stack with a layer of HfO₂, less this stack's. The learned potential is poor for open 4f shells, so it melted Y in place of Dy, and only the DFT relaxation tells the two apart. There Dy is trivalent, with its 4f electrons held in the core, so their levels are left out of the gap.", "check_against_measurements": "This method missed its check: for six elements, differences between mean shifts were 0.32 V off, where 0.25 was allowed and predicting no change gives 0.44. That supports a large change's direction, and not its size. The other quantities are unchecked. Measured with Dy alone, in other stacks: about −0.25 V from a 1 nm cap, of which an unknown share reached the interface (Van Elshocht et al., Journal of Vacuum Science and Technology B 27, 209, 2009). No measured shift was compared for Na.", "limits": "There is no silicon channel, gate metal or fixed charge, and the layer was put at the interface by hand. The potentials have no explicit long-range electrostatics. PET-MAD's energies favour large dipoles more than r²SCAN's do, so it probably exaggerates differences between layers. The slab's free faces can set its gap. The melt's height is fixed by an assumed volume for each oxide, which the added thickness mostly repeats.", "note": "This is one small glass. Its step scatters from glass to glass by 0.6 to 1.2 V, depending on the layer, so only the mean of many is a prediction. A state's shares are as our DFT code divides it among the atoms, and another division would give other shares.", "caution": "Some of these results are doubtful; see the notes after them.", "zero_of_the_shifts": "The blank only adds HfO₂ to HfO₂, which should shift nothing, yet its vacuum step lies 0.26 ± 0.05 V from that of the stack with no layer, for an unknown cause. So the zero of these shifts is unsure by about that much, and those from the blank were mostly more negative than the measured ones.", "threshold_shift_of_all_cells_V": {"mean": -1.34, "standard_error": 0.082, "cells": 127, "mean_from_the_stack_with_no_layer": -1.087}, "r2SCAN": {"vacuum_step_hafnia_less_silica_eV": 0.135, "slab_gap_eV": 4.144, "highest_filled_state_shares": {"Si": 0.0, "O": 0.95, "Hf": 0.04, "Na": 0.0, "Dy": 0.0}, "lowest_empty_state_shares": {"Si": 0.15, "O": 0.67, "Hf": 0.01, "Na": 0.1, "Dy": 0.06}, "threshold_shift_V": -2.439, "largest_force_left_eV_per_angstrom": 0.733, "dopants": {"Dy": {"effective_coordination_number": 4.0, "oxygen_bond_angstrom": 2.196, "share_of_its_oxygens_on_Si": 0.5, "share_of_its_oxygens_on_Hf": 0.5}, "Na": {"effective_coordination_number": 4.27, "oxygen_bond_angstrom": 2.37, "share_of_its_oxygens_on_Si": 0.7, "share_of_its_oxygens_on_Hf": 0.44}}, "Si_O_Si_bridges": 44, "oxygens_on_one_Si": 9, "O_O_bonds": 0}, "structure_from_the_learned_potentials": {"cell_angstrom": [10.5, 10.5, 28.0], "elements": "Si O Si Si Si O O Si O O Si O O O O O Si O Si O O O O Si O Si Si O O O O Si O O O Si Si Si O O O Si Si Si Si O Si O O O O O O Si O O Si O O O O O O O O O Si O O Si O O Hf Hf O O O O Hf O Hf O O O O O O O Hf O O O O Hf Hf O O O Hf Hf O O Hf Hf O O O Hf O O O O O O O Hf Hf O Hf O O O O O O O O Hf O Hf O Hf Hf O O Hf O Hf O Hf O Hf Hf O Na O O O Na Dy Na O Na Dy Na O Na O", "tags": "00010100000110000111010101100011010000111011011010101100001101001110101121222121112211121121222212212221221122112221221111221112121121122122111111111111111111", "positions_angstrom": [[4.517, 4.554, 6.107], [3.075, 4.313, 6.801], [4.161, 9.939, 6.124], [7.005, 7.692, 14.303], [8.043, 7.101, 6.19], [4.147, 0.425, 10.166], [4.951, 3.144, 5.451], [3.866, 0.668, 8.605], [1.1, 3.578, 8.467], [8.564, 9.489, 8.556], [5.426, 1.963, 6.468], [8.676, 0.301, 10.882], [8.116, 0.345, 13.506], [9.339, 2.092, 8.196], [1.422, 2.11, 6.36], [8.844, 5.83, 5.594], [1.598, 0.598, 6.941], [1.457, 7.247, 11.863], [4.832, 9.96, 11.302], [6.18, 0.218, 11.68], [9.036, 8.365, 6.252], [6.636, 6.302, 11.667], [6.899, 2.22, 7.033], [8.131, 7.027, 11.69], [2.257, 0.732, 8.419], [5.266, 6.84, 10.935], [8.887, 9.384, 10.139], [7.51, 6.721, 7.688], [4.508, 1.939, 7.822], [8.569, 0.456, 6.299], [1.019, 6.722, 9.266], [0.402, 7.253, 10.577], [5.689, 4.797, 7.214], [2.544, 2.642, 13.945], [2.621, 10.382, 5.905], [6.006, 6.187, 7.986], [9.541, 4.578, 6.309], [8.461, 1.982, 6.814], [0.836, 4.211, 15.442], [5.428, 6.132, 9.474], [10.374, 8.849, 10.53], [9.264, 9.726, 7.089], [2.252, 4.048, 14.597], [2.671, 6.507, 12.636], [1.624, 3.633, 6.914], [3.498, 4.525, 15.561], [7.643, 0.793, 12.059], [5.227, 0.574, 5.653], [7.813, 8.323, 10.735], [0.638, 4.596, 6.05], [9.736, 3.459, 10.441], [5.017, 7.252, 7.266], [2.142, 5.173, 13.342], [4.187, 8.864, 13.875], [9.304, 4.631, 7.943], [4.519, 5.859, 5.116], [5.155, 7.275, 5.639], [0.322, 10.137, 7.133], [8.3, 7.572, 13.223], [5.016, 8.434, 10.725], [6.736, 7.377, 5.255], [3.241, 7.521, 13.766], [4.384, 8.617, 5.218], [4.37, 9.854, 7.764], [9.533, 6.47, 11.117], [8.524, 4.649, 12.678], [9.066, 3.287, 11.981], [8.979, 3.137, 5.792], [3.97, 6.17, 11.65], [10.008, 3.449, 8.828], [3.85, 9.868, 12.6], [10.001, 2.436, 12.956], [3.877, 2.975, 21.363], [2.104, 6.89, 18.769], [9.12, 1.564, 20.878], [3.879, 1.603, 22.838], [2.13, 4.093, 21.061], [3.895, 0.224, 18.991], [0.378, 2.979, 21.359], [7.442, 2.728, 19.115], [5.675, 1.257, 18.766], [0.254, 10.317, 15.268], [5.625, 1.565, 20.877], [3.875, 6.863, 22.809], [5.633, 2.596, 17.238], [0.384, 7.95, 19.268], [7.401, 0.146, 19.062], [2.132, 9.35, 21.049], [5.665, 6.528, 18.696], [5.725, 5.098, 17.147], [7.377, 4.424, 22.882], [0.62, 5.499, 18.561], [3.874, 4.421, 22.884], [0.38, 8.233, 21.33], [5.625, 5.571, 22.447], [9.126, 4.09, 21.067], [0.332, 0.206, 18.734], [3.883, 9.659, 22.868], [9.13, 0.309, 22.455], [0.374, 9.472, 17.085], [5.625, 4.091, 21.072], [0.379, 4.424, 22.876], [7.38, 8.23, 21.334], [4.048, 3.855, 17.448], [0.376, 6.863, 22.801], [5.623, 6.818, 20.855], [3.912, 2.74, 19.234], [9.203, 6.608, 18.648], [5.634, 9.348, 21.052], [2.13, 6.823, 20.851], [2.073, 8.047, 17.13], [5.685, 10.376, 17.231], [7.374, 1.605, 22.839], [0.382, 9.661, 22.868], [0.379, 1.604, 22.829], [9.08, 1.27, 18.755], [3.881, 8.231, 21.331], [7.374, 6.864, 22.81], [7.405, 3.936, 17.39], [3.857, 8.034, 19.193], [9.121, 5.13, 17.089], [7.436, 5.452, 18.892], [9.121, 6.82, 20.852], [7.384, 9.66, 22.873], [7.376, 7.934, 19.108], [3.685, 5.531, 18.541], [0.354, 2.725, 19.215], [2.129, 5.571, 22.44], [7.473, 8.643, 15.459], [7.375, 2.977, 21.365], [2.173, 2.871, 17.331], [7.35, 9.174, 17.427], [9.127, 5.571, 22.442], [3.921, 9.486, 15.292], [9.317, 8.021, 17.249], [5.632, 0.309, 22.456], [2.133, 1.567, 20.876], [0.327, 3.882, 17.418], [9.13, 9.348, 21.05], [2.133, 0.309, 22.454], [9.283, 2.564, 17.141], [2.146, 1.374, 18.75], [3.903, 9.331, 17.442], [6.625, 6.148, 14.601], [2.822, 6.852, 8.234], [5.504, 7.846, 17.222], [7.578, 2.449, 11.91], [2.244, 0.081, 17.161], [4.528, 6.494, 15.642], [9.167, 1.421, 15.089], [1.554, 2.309, 12.065], [5.696, 8.341, 13.542], [9.47, 5.392, 14.766], [6.664, 4.226, 13.697], [2.428, 0.775, 15.056], [8.848, 0.075, 17.0], [9.91, 9.238, 13.463], [7.599, 3.32, 15.284]]}, "structure_after_r2SCAN": {"cell_angstrom": [10.5, 10.5, 28.0], "elements": "Si O Si Si Si O O Si O O Si O O O O O Si O Si O O O O Si O Si Si O O O O Si O O O Si Si Si O O O Si Si Si Si O Si O O O O O O Si O O Si O O O O O O O O O Si O O Si O O Hf Hf O O O O Hf O Hf O O O O O O O Hf O O O O Hf Hf O O O Hf Hf O O Hf Hf O O O Hf O O O O O O O Hf Hf O Hf O O O O O O O O Hf O Hf O Hf Hf O O Hf O Hf O Hf O Hf Hf O Na O O O Na Dy Na O Na Dy Na O Na O", "tags": "00010100000110000111010101100011010000111011011010101100001101001110101121222121112211121121222212212221221122112221221111221112121121122122111111111111111111", "positions_angstrom": [[4.517, 4.554, 6.107], [3.075, 4.313, 6.801], [4.161, 9.939, 6.124], [7.285, 7.848, 14.191], [8.043, 7.101, 6.19], [4.264, 0.515, 10.136], [4.951, 3.144, 5.451], [3.866, 0.668, 8.605], [1.1, 3.578, 8.467], [8.564, 9.489, 8.556], [5.426, 1.963, 6.468], [8.764, 0.096, 10.9], [8.453, 0.551, 13.48], [9.339, 2.092, 8.196], [1.422, 2.11, 6.36], [8.844, 5.83, 5.594], [1.598, 0.598, 6.941], [1.539, 7.502, 12.076], [5.056, 10.104, 11.243], [6.326, 0.433, 11.724], [9.036, 8.365, 6.252], [6.651, 6.36, 11.782], [6.899, 2.22, 7.033], [8.357, 6.664, 11.733], [2.257, 0.732, 8.419], [5.5, 7.055, 10.891], [8.971, 9.19, 10.115], [7.51, 6.721, 7.688], [4.508, 1.939, 7.822], [8.569, 0.456, 6.299], [1.567, 6.641, 9.522], [0.662, 7.268, 10.643], [5.689, 4.797, 7.214], [2.795, 2.771, 13.73], [2.621, 10.382, 5.905], [6.006, 6.187, 7.986], [9.541, 4.578, 6.309], [8.461, 1.982, 6.814], [1.526, 4.616, 15.338], [5.576, 6.207, 9.499], [10.53, 8.77, 10.285], [9.264, 9.726, 7.089], [2.798, 4.202, 14.382], [2.896, 6.781, 12.594], [1.624, 3.633, 6.914], [4.268, 4.527, 15.111], [7.868, 0.848, 12.034], [5.227, 0.574, 5.653], [8.044, 7.982, 10.658], [0.638, 4.596, 6.05], [9.839, 3.529, 10.423], [5.017, 7.252, 7.266], [2.625, 5.28, 13.112], [4.528, 8.999, 13.775], [9.304, 4.631, 7.943], [4.519, 5.859, 5.116], [5.155, 7.275, 5.639], [0.322, 10.137, 7.133], [8.553, 7.468, 13.168], [5.37, 8.658, 10.534], [6.736, 7.377, 5.255], [3.574, 7.652, 13.799], [4.384, 8.617, 5.218], [4.37, 9.854, 7.764], [9.875, 6.37, 11.127], [8.432, 4.929, 12.374], [9.128, 3.503, 11.924], [8.979, 3.137, 5.792], [4.034, 6.657, 11.436], [10.008, 3.449, 8.828], [4.035, 9.898, 12.488], [10.174, 3.012, 13.026], [4.442, 3.269, 21.135], [2.638, 7.166, 18.559], [9.685, 1.858, 20.65], [4.444, 1.896, 22.61], [2.694, 4.387, 20.833], [4.435, 0.52, 18.793], [0.943, 3.272, 21.131], [8.002, 3.007, 18.895], [6.234, 1.523, 18.557], [0.72, 10.554, 15.098], [6.19, 1.858, 20.649], [4.44, 7.156, 22.581], [6.196, 2.827, 16.996], [0.933, 8.279, 19.01], [7.945, 0.414, 18.866], [2.697, 9.643, 20.821], [6.209, 6.811, 18.478], [6.25, 5.321, 16.997], [7.942, 4.717, 22.654], [1.14, 5.792, 18.395], [4.439, 4.714, 22.656], [0.945, 8.527, 21.102], [6.19, 5.865, 22.219], [9.691, 4.384, 20.839], [0.859, 0.503, 18.522], [4.448, 9.953, 22.64], [9.695, 0.602, 22.227], [0.934, 9.717, 16.927], [6.19, 4.384, 20.844], [0.944, 4.717, 22.648], [7.945, 8.523, 21.106], [4.605, 4.053, 17.226], [0.941, 7.156, 22.573], [6.188, 7.112, 20.627], [4.493, 3.045, 19.0], [9.754, 6.901, 18.42], [6.199, 9.641, 20.824], [2.694, 7.116, 20.623], [2.618, 8.295, 16.899], [6.216, 10.638, 17.031], [7.939, 1.899, 22.611], [0.946, 9.954, 22.64], [0.944, 1.898, 22.601], [9.606, 1.554, 18.536], [4.446, 8.524, 21.103], [7.939, 7.157, 22.582], [7.975, 4.235, 17.202], [4.403, 8.293, 18.976], [9.686, 5.414, 16.871], [8.0, 5.751, 18.67], [9.686, 7.113, 20.624], [7.949, 9.954, 22.645], [7.916, 8.211, 18.869], [4.138, 5.822, 18.122], [0.919, 3.015, 18.986], [2.694, 5.865, 22.212], [7.934, 8.852, 15.231], [7.94, 3.27, 21.136], [2.731, 3.13, 17.102], [7.878, 9.442, 17.2], [9.692, 5.864, 22.214], [4.392, 9.718, 15.157], [9.851, 8.308, 17.002], [6.197, 0.602, 22.228], [2.698, 1.86, 20.648], [0.882, 4.184, 17.239], [9.694, 9.642, 20.822], [2.698, 0.602, 22.226], [9.848, 2.857, 16.898], [2.676, 1.649, 18.531], [4.444, 9.617, 17.269], [6.676, 6.432, 14.645], [3.334, 7.702, 8.89], [6.02, 8.107, 17.013], [7.844, 2.487, 11.799], [2.773, 0.349, 16.961], [4.596, 6.773, 15.702], [9.647, 1.67, 14.92], [1.655, 3.07, 11.857], [6.046, 8.573, 13.373], [9.941, 5.275, 14.442], [6.586, 4.522, 13.916], [2.836, 0.869, 14.738], [9.326, 0.371, 16.79], [9.907, 9.159, 13.898], [8.045, 3.733, 15.112]]}, "notes_on_the_results": {"known_limit": "Where our DFT code holds a lanthanide's 4f shell in the core, it uses pslibrary's PAW files with an added f projector. That projector was set by agreement with VASP, so a repeat in VASP isn't wholly independent. "}, "run_times": ["melt and quench of 2 cells with the learned potential PET-MAD, 64 runs (158 atoms): 2,603 to 5,170 s each on 4 vCPUs (AMD EPYC, Intel Xeon).", "r²SCAN relaxation in our DFT code, 127 runs (158 atoms): 119 to 779 s each on 16 vCPUs (AMD EPYC, Intel Xeon).", "HSE06 single point in our DFT code, 4 runs (158 atoms): 431 to 1,361 s each on 16 vCPUs (AMD EPYC, Intel Xeon)."]}